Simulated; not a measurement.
{"formula": "Zn2Ge2As3P", "space_group": "C2", "property": "point defect", "of": {"defect": "Al on Zn's site"}, "method": {"name": "r²SCAN supercell at one k-point, searched from several starting structures in PBEsol, corrected for its size, and set against HSE06's band edges", "program": "VASP 6.6.1, with our DFT code for the band edges and the permittivity, and pydefect 0.10.1 for the correction", "known_error": "Twenty donors' levels were 0.15 eV from measured ones on average, but the seven deeper than 0.1 eV were 0.4 off and the worst 1.4; formation energies were 0.5 eV off for Schottky and Frenkel pairs, nearly all in halides, and a like calculation of neutral oxygen vacancies was 0.8 eV off."}, "notes": ["Charges from +1 to −1 were calculated, in a supercell of 48 atoms whose images lie 10.5 Å apart. There, at one mean-value k-point, away from Γ, VASP relaxed eight defect structures with PBEsol, and then, with r²SCAN, the best at each charge that the defect held. A relaxation stops, often at its first step in the second functional, once it is predicted to gain under 4 meV more in the first or 8 meV in the second, and that gain is counted. One that runs out of steps may have up to 50 meV left. The size correction (after Kumagai and Oba) uses a static permittivity of 14.0 to 14.5 by axis.", "A DX centre isn't ruled out, since the search has missed that deep state of charge −1 in other such donors. Only the nearest neighbours are listed, so longer bonds may be left out."], "caution": "Some of these results are doubtful; see the notes after them.", "structure": {"cell": {"a": 12.393, "b": 5.625, "c": 5.605, "beta": 116.63}, "sites": [["Zn", "4c", 0.1208, 0, 0.8612], ["Ge", "4c", 0.1236, 0.4862, 0.3786], ["As", "2a", 0, 0.7392, 0], ["As", "4c", 0.2499, 0.2404, 0.2488], ["P", "2b", 0, 0.2484, 0.5]], "relaxed_in": "r²SCAN", "starting_structure": "a calculated one from the Open Quantum Materials Database"}, "values": {"host_band_gap_eV": 1.35, "stable_charges": [1, 0], "transition_levels": [{"charges": "+1/0", "above_valence_band_eV": 1.34, "below_conduction_band_eV": 0.01, "kind": "shallow donor"}], "formation_energy_with_fermi_level_at_valence_band_top_eV": {"+1": -0.12, "0": 1.22}, "formation_energy_with_fermi_level_in_mid_gap_eV": 0.55, "growth_for_these_energies": {"favours_the_defect": "most", "chemical_potentials_from_elements_at_0_K_eV": {"Al": -1.25, "Zn": -0.67}, "in_equilibrium_with": ["solid ZnGeAs₂ from the Materials Project", "solid AlP from the Materials Project", "solid GeAs from the Materials Project"]}}, "ground_state": {"method": "r²SCAN", "program": "our DFT code", "energy_above_hull_meV_per_atom": 3, "magnetic_order": "none"}, "notes_on_the_results": {"notes": ["Aligned by the mean electrostatic potential, HSE06's valence-band top lies 0.21 eV below r²SCAN's, and its conduction-band bottom 0.23 eV above r²SCAN's, whose gap is 0.92 eV with the supercell's settings. Unless it is said below, a deep level stays put while those edges move, so its depth changes by that edge's shift.", "The level (+1/0) is shallow: no deeper state of its electron was found by a search that began in PBEsol, and a hydrogen-like model with a calculated band mass of 0.089 free-electron masses binds it by under 0.01 eV.", "At a charge of +1, it has 1 P at 2.40 Å and 3 As at 2.48 Å, where Zn had 1 P at 2.36 Å and 3 As at 2.45 Å.", "These energies put the crystal 3 meV per atom above its competing phases of other formulas, which is within the functional's error, so it is taken as level with them, which narrows the chemical potentials' range or fixes them.", "With the Fermi level at the valence-band top, the formation energy is 3.61 eV at a charge of −1. By these runs that charge is never stable, and in a larger cell the defect may not keep it.", "With the Fermi level less than 0.12 eV above the valence-band top its energy is below zero, so it would form until it had pushed the Fermi level back.", "The remaining notes are on the crystal's structure and ground state.", "At its size, the gap in r²SCAN is typically 20 to 40% too narrow, by our tests, and can be under half the real one."]}, "run_times": {"this_property": ["Our DFT code, r²SCAN single point (8 atoms, 48 k-points): 7 s on 4 vCPUs (AMD EPYC).", "Our DFT code, HSE06 single point with band energies (8 atoms, 5×5×5 k-mesh, bands at 3 k-points): 2.2 min on 16 vCPUs (AMD EPYC).", "Our DFT code, r²SCAN single point with band energies (8 atoms, 5×5×5 k-mesh, bands at 4 k-points): 10 s on 4 vCPUs (AMD EPYC).", "Our DFT code, r²SCAN DFPT Γ-point phonons, permittivity and Born charges with their ground state (8 atoms, 128 k-points, 432-point k-mesh for the density and further k-points of its own for the field's response): 2.5 min on 16 vCPUs (AMD EPYC).", "pydefect, finite-size charge corrections, 7 runs: 2 to 3 s each on 4 vCPUs (AMD EPYC), summing to 19 s.", "Its runs, timed or not, include those on the perfect crystal, and any on an element, but not those behind its hull of competing phases."]}}